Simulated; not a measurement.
{"formula": "Ru6Cu3Sb8", "space_group": "P-3m1", "property": "orbital make-up of the electronic states", "method": {"name": "r²SCAN, with Löwdin's projections of the states", "program": "our DFT code", "known_error": "In our tests on 61 crystals, our DFT code and VASP agreed within 0.05 eV on a centre and 1 point on a share nine times in ten, but another choice of orbitals often changes a share by 10 to 60% of itself, and typically moves a centre by 0.1 eV, or by 0.3 for an early metal's d and 0.7 for a metal's p."}, "notes": ["Our DFT code projects the states on free atoms' orbitals, made orthogonal by Löwdin's method, and our own script averages over energy, so counts and shares are approximate.", "A shell's centre is the mean energy of the middle 80% of its filled states, over all its element's atoms, and its marks are the means around their 10% and 90% points. Its count includes its share of the bonds, so a formally empty shell has one too.", "Energies are from the Fermi level, and states are counted down to −12 eV, or −17 for Sb 5s and Sb 5p. A shell may have gaps between its marks, so its centre is a mean and needn't be a level. Weight in a distant band can pull a mark far out, and the centre too.", "Densities of states are of both spins, and are converged to about 5%, except beside narrow peaks and in dips. Those at the Fermi level are averaged over about 0.1 eV, so beside a steep edge they take in its tail.", "The rest of the states lies in shells that aren't named, such as most elements' outer s, or in no orbital, as between the atoms. Most metals' empty p shells aren't projected on, so their neighbours' counts and shares take in part of that weight.", "These states are calculated without spin–orbit coupling, which would split Sb 5p."], "caution": "The crystal's structure or ground state is in some doubt; see the notes after the results.", "values": {"filled_shells": {"Ru 4d": {"electrons_per_atom": 7.6, "centre_eV": -2.67, "lower_mark_eV": -5.4, "upper_mark_eV": -1.0}, "Cu 3d": {"electrons_per_atom": 9.7, "centre_eV": -3.21, "lower_mark_eV": -4.4, "upper_mark_eV": -1.9}, "Sb 5s": {"electrons_per_atom": 1.6, "centre_eV": -10.07, "lower_mark_eV": -11.7, "upper_mark_eV": -5.1}, "Sb 5p": {"electrons_per_atom": 3.2, "centre_eV": -4.01, "lower_mark_eV": -6.6, "upper_mark_eV": -1.3}}, "states_at_the_fermi_level_per_eV_per_atom": 0.47, "mean_states_per_eV_per_atom_in_ranges_from_the_fermi_level": {"−1.5 to 0 eV": 0.66, "−0.3 to 0 eV": 0.2, "0 to 0.3 eV": 0.59, "0 to 1.5 eV": 0.5}, "shares_at_the_fermi_level_percent": {"Ru 4d": 60, "Sb 5p": 20, "Cu 3d": 11, "Sb 5s": 5, "the rest": 4}, "states_at_the_fermi_level_per_eV_per_atom_of_its_element": {"Ru 4d": 0.81, "Cu 3d": 0.29, "Sb 5s": 0.048, "Sb 5p": 0.2}}, "structure": {"cell": {"a": 8.238, "c": 5.406}, "sites": [["Ru", "1a", 0, 0, 0], ["Ru", "2d", "1/3", "2/3", 0.1951], ["Ru", "3f", 0.5, 0, 0.5], ["Cu", "3e", 0.5, 0, 0], ["Sb", "2d", "1/3", "2/3", 0.7233], ["Sb", "6i", 0.154, 0.846, 0.2746]], "relaxed_in": "r²SCAN", "starting_structure": "a calculated one from the Open Quantum Materials Database"}, "ground_state": {"method": "r²SCAN", "program": "our DFT code", "energy_above_hull_meV_per_atom": 31, "magnetic_order": "ferromagnetic", "kind_of_order_is_decided_in_this_method": false}, "notes_on_the_results": {"notes": ["Within 1.5 eV of the Fermi level the density of states, per eV and atom and averaged over about 0.1 eV, is highest (1.40) at −1.35 eV. It stays above half of that from −2.58 to −0.78 eV, which reaches beyond those 1.5 eV. Within 1.5 eV of the Fermi level it is lowest (0.006) at −0.40 eV.", "The remaining notes are on the crystal's structure and ground state.", "The magnetic order is undecided, since the lowest states are too close to rank with confidence. DFT often gives a metal weak moments that the real one lacks, so this one's may not be real."]}, "run_times": {"this_property": ["Our DFT code, r²SCAN single point with density of states, 2 runs (17 atoms, 972-point k-mesh for the density of states, spin-polarised): 2.5 min (175 k-points) and 8.7 min (640 k-points) on 16 vCPUs (Intel Xeon)."]}}